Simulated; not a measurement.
{"title": "GeH₂* → Ge* + H₂(g), bridging neighbouring atoms of two dimers in one row (Ge and Ge) on otherwise H-covered Si(001)-2×1, with its top layer of Ge", "sort": "elimination from an adsorbed fragment", "process": "epitaxy on Si from the vapour, or its doping, pretreatment or contamination", "equation": "GeH₂* → Ge* + H₂(g)", "surface": "H-covered Si(001)-2×1, with its top layer of Ge: rows of dimers, eight to a cell. Each dangling bond bears H, except at the reacting site. The site is neighbouring atoms of two dimers in one row (Ge and Ge), which the group bridges. In the equation, * marks a group on the surface.", "series": [{"series": "elimination from an adsorbed fragment, as the reaction changes (crystal: Si; face: (001)-2×1; cover of the other sites: H; top layers: with its top layer of Ge; bridging neighbouring atoms of two dimers in one row (Ge and Ge))", "what_changes": "the reaction", "here": "GeH₂* → Ge* + H₂(g)"}, {"series": "elimination from an adsorbed fragment, as the top layers change (reaction: GeH₂* → Ge* + H₂(g); crystal: Si; face: (001)-2×1; cover of the other sites: H; site: neighbouring atoms of two dimers in one row, bridged)", "what_changes": "the top layers", "here": "with its top layer of Ge, bridging neighbouring atoms of two dimers in one row (Ge and Ge)"}, {"series": "elimination from an adsorbed fragment, as the site changes (reaction: GeH₂* → Ge* + H₂(g); crystal: Si; face: (001)-2×1; cover of the other sites: H; top layers: with its top layer of Ge)", "what_changes": "the site", "here": "bridging neighbouring atoms of two dimers in one row (Ge and Ge)"}, {"series": "elimination from an adsorbed fragment, as the cover of the other sites changes (reaction: GeH₂* → Ge* + H₂(g); crystal: Si; face: (001)-2×1; top layers: with its top layer of Ge; bridging neighbouring atoms of two dimers in one row (Ge and Ge))", "what_changes": "the cover of the other sites", "here": "H"}], "method": {"slab": "The slab has 7 atomic layers, and was built at the bulk's r²SCAN+rVV10 lattice constants. Its lowest two layers are held, as is the underside's ending of H. The top's reconstruction and cover were chosen, and weren't tested against others. For this record DFT relaxed all but the 64 held atoms of the slab's 161 (Ge₁₇Si₉₆H₄₈), in a periodic cell of 15.37 by 15.37 Å at 90° (2.36 nm²) that is 27.5 Å high.", "dft": "Plane-wave PAW DFT in our DFT code, with a cutoff of 510 eV (around which the plane waves fade out), the single k-point (0.25, 0.25), Gaussian smearing of 0.02 eV and a dipole correction. Each gas is one molecule in a box, at the same cutoff. Structures were converged on r²SCAN+rVV10's own forces, to 0.03 eV/Å unless a doubt says otherwise, by our optimiser, in which a learned potential only chooses the next point. Each energy is then a single point with a search for lower electronic states, magnetic ones included. The values in HSE06-D3(BJ), rev-vdW-DF2, RPBE and ωB97M-V are such single points on r²SCAN+rVV10's structures, and not those methods' own minima or saddles. RPBE has no dispersion term, so can put a state that dispersion binds, as it does a large adsorbed molecule, far too high.", "search": "Paths were searched with the potential PET-MAD (PET-MAD-S 1.6, learned from r²SCAN without spin), with D3(BJ) added. From 2 choices of reacting atoms it relaxed 101 poses with the bonds half made, tried to climb from 7 of them to saddles, and drove the bonds from 10 other starts, and found 17 paths, repeats included. 4 of the lowest paths were then tried in DFT. The record gives one that runs downhill from the gas if there is one, and otherwise the lowest, preferring those without side reactions. Each saddle has a negative curvature in DFT, and was followed down on both sides. A lower path, or another reaction altogether, may exist.", "clusters": "A value “on a cluster” is the slab's in ωB97M-V, plus the named method's less ωB97M-V's on H12Ge3Si3, which is cut from each structure around the reacting atoms, with H on its 10 cut bonds. A gas is its own cluster. Those runs are our DFT code's, all-electron and scalar-relativistic, with the functionals in x2c-TZVPPall with added diffuse functions, and with no counterpoise correction. CCSD(T) is on restricted Hartree–Fock orbitals, with a frozen core and frozen natural orbitals, in x2c-TZVPPall, and MP2 adds the step to x2c-QZVPPall with diffuse functions, without extrapolating. Whatever the cluster leaves out, such as most of a molecule's binding by dispersion, stays the hybrid's. As a test of the cut, the change from r²SCAN+rVV10 to ωB97M-V in the barrier differs by 0.02 eV between cluster and slab, or 1% of that value.", "zero_point_terms": "They are harmonic, from the vibrations of 5 atoms at and around the reacting bonds, with all the others held. Each is for r²SCAN+rVV10's own states, and needn't suit a method whose value is between others. "}, "known_errors": ["This sort of step hasn't been checked against measurements. Where 17 of our saddles' energies from the gas were set against experiments, mostly for small molecules on silicon and metals, r²SCAN+rVV10 was off by 0.38 eV on average (70% of their mean size), and too low in 16. On the same structures the error was 0.30 eV (55%) in rev-vdW-DF2, 0.28 eV (51%) in RPBE.", "In 94 random steps of this kind, a second search with two to four times the tries found a path more than 0.1 eV lower, or one with no barrier, in 6, where barriers averaged 1.0 eV. Six slower ones hadn't ended, and neither search can find a mechanism that wasn't among its routes.", "On our structures, mostly of non-metals, VASP's single points repeated 133 of r²SCAN+rVV10's barriers to 0.008 eV on average (1% of their mean size), and 159 reaction energies to 0.012 eV (1%). A finer k-mesh moved such values by under 0.01 eV on average (under 1%), and by 0.17 eV at most.", "Energies are electronic ones, extrapolated to no smearing, with no zero-point, thermal or entropy terms and no spin–orbit coupling. They hold for this slab and coverage, and the slab's size wasn't varied for this case."], "doubts": ["Some of these results are doubtful; see the notes after them."], "reacting_bonds": {"site_and_mechanism": "the group's H leaves with one of its own H atoms", "bonds_to_form": ["H161–H160"], "bonds_to_break": ["Ge159–H161", "Ge159–H160"]}, "outcome": "One saddle was found on the path.", "values": [{"quantity": "barrier", "definition": "The energy of the saddle less that of the surface before the step.", "eV": {"r²SCAN+rVV10": 1.63, "CCSD(T) on a cluster": 1.81, "HSE06-D3(BJ)": 1.7, "rev-vdW-DF2": 1.46, "RPBE": 1.5, "ωB97M-V": 1.82}, "agreement": "The slab's 4 methods with dispersion span 0.36 eV, or 22% of r²SCAN+rVV10's value.", "zero_point_term_to_add_eV": {"r²SCAN+rVV10": -0.12}}, {"quantity": "reverse barrier", "definition": "The energy of the saddle less that of the path's end.", "eV": {"r²SCAN+rVV10": 1.09, "CCSD(T) on a cluster": 1.22, "HSE06-D3(BJ)": 1.14, "rev-vdW-DF2": 1.19, "RPBE": 1.24, "ωB97M-V": 1.13}, "agreement": "The slab's 4 methods with dispersion span 0.10 eV, or 9% of r²SCAN+rVV10's value.", "zero_point_term_to_add_eV": {"r²SCAN+rVV10": -0.02}}, {"quantity": "reaction energy", "definition": "The energy of the products apart less that of the surface before the step. It's negative where the step releases energy. The surface after was relaxed from this path's end, and may not be in its lowest form.", "eV": {"r²SCAN+rVV10": 0.56, "CCSD(T) on a cluster": 0.61, "HSE06-D3(BJ)": 0.6, "rev-vdW-DF2": 0.3, "RPBE": 0.27, "ωB97M-V": 0.73}, "agreement": "The slab's 4 methods with dispersion agree on the sign, and span 0.43 eV, or 77% of r²SCAN+rVV10's value. RPBE, without dispersion, has the same sign as r²SCAN+rVV10.", "zero_point_term_to_add_eV": {"r²SCAN+rVV10": -0.13}}, {"quantity": "reaction energy before anything leaves", "definition": "The energy of the path's end less that of the surface before the step.", "eV": {"r²SCAN+rVV10": 0.54, "CCSD(T) on a cluster": 0.58, "HSE06-D3(BJ)": 0.56, "rev-vdW-DF2": 0.27, "RPBE": 0.27, "ωB97M-V": 0.7}, "agreement": "The slab's 4 methods with dispersion agree on the sign, and span 0.43 eV, or 80% of r²SCAN+rVV10's value. RPBE, without dispersion, has the same sign as r²SCAN+rVV10.", "zero_point_term_to_add_eV": {"r²SCAN+rVV10": -0.1}}, {"quantity": "desorption energy of what leaves", "definition": "The energy of the products apart less that of the path's end. It includes the surface's relaxation afterwards, and no barrier to it was searched for.", "eV": {"r²SCAN+rVV10": 0.02, "CCSD(T) on a cluster": 0.03, "HSE06-D3(BJ)": 0.04, "rev-vdW-DF2": 0.03, "RPBE": 0.0, "ωB97M-V": 0.03}, "agreement": "The slab's 4 methods with dispersion agree on the sign, and span 0.02 eV.", "zero_point_term_to_add_eV": {"r²SCAN+rVV10": -0.03}}], "rate_constants": {"about": "log₁₀ of rates in s⁻¹ over one saddle at one site, by harmonic transition-state theory. Each takes its method's energies, and r²SCAN+rVV10's quantum vibrations of the atoms that the zero-point terms cover, with those under 50 cm⁻¹ raised to that. The spread is that of the methods with dispersion. It isn't the whole error, since tunnelling, other paths, anharmonic motion and the other atoms' entropy are left out. None is given where a barrier is too low for the theory, or from a molecule that the method binds by under 3kT. They haven't been checked against measurements, and aren't rates of growth or etching.", "tables": [{"of": "From the surface before the step over the saddle.", "rates": [{"celsius": 400, "log10_per_second": {"r²SCAN+rVV10": 2.2, "CCSD(T) on a cluster": 0.9, "HSE06-D3(BJ)": 1.7, "rev-vdW-DF2": 3.5, "RPBE": 3.2, "ωB97M-V": 0.8}, "spread_in_decades": 2.7}, {"celsius": 600, "log10_per_second": {"r²SCAN+rVV10": 4.9, "CCSD(T) on a cluster": 3.9, "HSE06-D3(BJ)": 4.5, "rev-vdW-DF2": 5.9, "RPBE": 5.6, "ωB97M-V": 3.8}, "spread_in_decades": 2.1}, {"celsius": 800, "log10_per_second": {"r²SCAN+rVV10": 6.6, "CCSD(T) on a cluster": 5.8, "HSE06-D3(BJ)": 6.3, "rev-vdW-DF2": 7.4, "RPBE": 7.2, "ωB97M-V": 5.7}, "spread_in_decades": 1.7}, {"celsius": 1000, "log10_per_second": {"r²SCAN+rVV10": 7.8, "CCSD(T) on a cluster": 7.1, "HSE06-D3(BJ)": 7.5, "rev-vdW-DF2": 8.5, "RPBE": 8.3, "ωB97M-V": 7.0}, "spread_in_decades": 1.5}]}]}, "states": {"about": "All of these are r²SCAN+rVV10's, unless a key names another method. An atom's number is its place in the cell, and a bonded neighbour is any atom within about 1.3 times the sum of the covalent radii, which at a saddle can be a mere contact. Energies count from the surface before the step, with any arriving gas far away. An imaginary wavenumber is from DFT's curvature along a direction that the optimiser's model gave, so its size is a lower limit. Stiff vibrations are the harmonic ones above 1300 cm⁻¹, of the atoms around the reacting bonds alone. Bader's charges are left out where their basins were doubtful, and on a slab with covalent bonds between like atoms, where their signs can mislead. Löwdin's are on another scale, and are too positive by the electrons that their orbitals miss, as their mean shows. A slab's gap and edges are those of the whole thin slab at its k-points, surface states and underside included, so they aren't the material's own. Those points omit Γ, so they can overstate even the slab's gap, and serve only to compare states. Where a molecule has no bound empty level, its LUMO is a state of its box. The dipole is the whole cell's, and is positive where its positive end is on top.", "in_order": [{"state": "the surface before the step", "is": "a minimum", "energy_eV": 0.0, "lengths_Å": {"H161–H160": 2.49, "Ge159–H161": 1.54, "Ge159–H160": 1.54}, "stiff_vibrations_per_cm": [2047, 2078], "bonded_neighbours_Å": {"Ge159": "H161 1.54, H160 1.54, Ge15 2.50, Ge11 2.51", "H160": "Ge159 1.54", "H161": "Ge159 1.54"}, "loewdin_charges_e": {"Ge159": 0.25, "H160": -0.04, "H161": -0.03, "mean of all atoms": 0.04}, "gap_eV": {"r²SCAN+rVV10": 1.94, "HSE06-D3(BJ)": 2.39}, "band_edges_from_the_vacuum_eV": {"r²SCAN+rVV10": {"highest_filled": -5.25, "lowest_empty": -3.31}, "HSE06-D3(BJ)": {"highest_filled": -5.47, "lowest_empty": -3.08}}, "dipole_e_Å": 0.28}, {"state": "the path's start", "is": "a minimum", "energy_eV": 0.0, "lengths_Å": {"H161–H160": 2.49, "Ge159–H161": 1.54, "Ge159–H160": 1.54}}, {"state": "the saddle", "is": "a saddle", "energy_eV": 1.63, "lengths_Å": {"H161–H160": 1.26, "Ge159–H161": 1.69, "Ge159–H160": 1.62}, "angles_deg": {"Ge159–H161–H160": 65, "Ge159–H160–H161": 70}, "imaginary_wavenumber_per_cm": 1160, "stiff_vibrations_per_cm": [1630, 1744], "bonded_neighbours_Å": {"Ge159": "H160 1.62, H161 1.69, Ge15 2.59, Ge11 2.59", "H160": "Ge159 1.62", "H161": "Ge159 1.69"}, "loewdin_charges_e": {"Ge159": 0.0, "H160": 0.05, "H161": 0.09, "mean of all atoms": 0.04}, "gap_eV": {"r²SCAN+rVV10": 1.74, "HSE06-D3(BJ)": 2.18}, "dipole_e_Å": 0.28}, {"state": "the path's end", "is": "a minimum", "energy_eV": 0.54, "lengths_Å": {"H161–H160": 0.74, "Ge159–H161": 3.42, "Ge159–H160": 3.65}, "stiff_vibrations_per_cm": [4421], "bonded_neighbours_Å": {"Ge159": "Ge15 2.49, Ge11 2.49, Si27 2.53", "H160": "H161 0.74", "H161": "H160 0.74"}, "loewdin_charges_e": {"Ge159": 0.07, "H160": 0.04, "H161": 0.04, "mean of all atoms": 0.04}, "gap_eV": {"r²SCAN+rVV10": 1.52, "HSE06-D3(BJ)": 1.91}, "dipole_e_Å": 0.24, "other_bonds_since_the_reactants": "Si27–Ge159 formed"}, {"state": "the surface after the step", "is": "a minimum", "bonded_neighbours_Å": {"Ge159": "Ge11 2.49, Ge15 2.49, Si27 2.52"}, "loewdin_charges_e": {"Ge159": 0.07, "mean of all atoms": 0.04}, "gap_eV": {"r²SCAN+rVV10": 1.51, "HSE06-D3(BJ)": 1.9}, "band_edges_from_the_vacuum_eV": {"r²SCAN+rVV10": {"highest_filled": -5.12, "lowest_empty": -3.62}, "HSE06-D3(BJ)": {"highest_filled": -5.29, "lowest_empty": -3.38}}, "dipole_e_Å": 0.23, "other_bonds_since_the_reactants": "Si27–Ge159 formed"}, {"state": "the leaving gas", "is": "a molecule of H₂", "lengths_Å": {"H161–H160": 0.74}, "stiff_vibrations_per_cm": [4431], "bonded_neighbours_Å": {"H160": "H161 0.74", "H161": "H160 0.74"}, "loewdin_charges_e": {"H160": 0.04, "H161": 0.04, "mean of all atoms": 0.04}, "homo_lumo_gap_eV": {"r²SCAN+rVV10": 10.91, "HSE06-D3(BJ)": 11.49}}]}, "structures": {"about": "Positions in Å of the reacting groups and the atoms that hold them, with the vacuum along +z. The slab is periodic in its plane, so two bonded atoms may be printed a cell apart. The minima and saddles are r²SCAN+rVV10's.", "the path's start": "Ge11 8.35 7.88 15.04; Ge15 8.35 11.34 15.04; Si27 7.87 9.61 13.48; Ge159 7.58 9.61 16.67; H160 6.04 9.61 16.72; H161 8.10 9.61 18.12", "the saddle": "Ge11 8.35 7.87 15.03; Ge15 8.35 11.34 15.03; Si27 7.87 9.61 13.49; Ge159 7.32 9.61 16.66; H160 8.20 9.61 18.02; H161 8.97 9.60 17.02", "the path's end": "Ge11 8.40 7.77 15.15; Ge15 8.40 11.44 15.14; Si27 7.76 9.61 13.58; Ge159 6.93 9.61 15.97; H160 7.29 9.59 19.60; H161 7.94 9.58 19.24"}, "notes_on_the_results": {"doubts": ["Another proposed path, which might be lower, came to nothing in DFT. It reacted in another way first."]}, "run_times": ["relaxations with the learned potential PET-MAD and D3(BJ) (161 atoms): 56 s on 8 vCPUs (AMD EPYC).", "search for the step's paths with the learned potential PET-MAD and D3(BJ) (161 atoms): 1,695 s on 16 vCPUs (AMD EPYC).", "r²SCAN+rVV10 relaxation in our DFT code, with the learned potential PET-MAD choosing the steps, 2 runs (159 to 161 atoms): 75 to 87 s each on 16 vCPUs (AMD EPYC).", "r²SCAN+rVV10 single point in our DFT code, with a search for lower electronic states, 6 runs (159 to 161 atoms): 162 to 588 s each on 16 vCPUs (AMD EPYC).", "r²SCAN+rVV10 search for saddles and their ends in our DFT code, with the learned potential PET-MAD choosing the steps (161 atoms): 4,495 s on 16 vCPUs (AMD EPYC).", "r²SCAN+rVV10 relaxation of a molecule in our DFT code, with the learned potential PET-MAD choosing the steps (2 atoms): 22 s on 8 vCPUs (Intel Xeon).", "r²SCAN+rVV10 single point of a molecule in our DFT code, with a search for lower electronic states (2 atoms): 18 s on 8 vCPUs (Intel Xeon).", "rev-vdW-DF2 single point of a molecule in our DFT code, with a search for lower electronic states (2 atoms): 14 s on 8 vCPUs (AMD EPYC).", "RPBE single point of a molecule in our DFT code, with a search for lower electronic states (2 atoms): 7 s on 8 vCPUs (AMD EPYC).", "HSE06-D3(BJ) single point of a molecule in our DFT code, with a search for lower electronic states (2 atoms): 14 s on 8 vCPUs (AMD EPYC).", "ωB97M-V single point of a molecule in our DFT code, with a search for lower electronic states (2 atoms): 42 s on 8 vCPUs (AMD EPYC).", "rev-vdW-DF2 single point in our DFT code, with a search for lower electronic states (161 atoms): 165 s on 16 vCPUs (AMD EPYC).", "RPBE single point in our DFT code, with a search for lower electronic states (161 atoms): 104 s on 16 vCPUs (AMD EPYC).", "HSE06-D3(BJ) single point in our DFT code, with a search for lower electronic states (161 atoms): 29 s on one H200.", "ωB97M-V single point in our DFT code, with a search for lower electronic states (161 atoms): 88 s on one H200.", "rev-vdW-DF2 single points on 3 structures in our DFT code, with a search for lower electronic states (161 atoms): 382 s on 16 vCPUs (AMD EPYC).", "RPBE single points on 3 structures in our DFT code, with a search for lower electronic states (161 atoms): 288 s on 16 vCPUs (AMD EPYC).", "HSE06-D3(BJ) single points on 3 structures in our DFT code, with a search for lower electronic states (161 atoms): 67 s on one H200.", "ωB97M-V single points on 3 structures in our DFT code, with a search for lower electronic states (161 atoms): 227 s on one H200.", "r²SCAN+rVV10 force constants by finite differences in our DFT code, 4 runs (159 to 161 atoms): 374 to 730 s each on 16 vCPUs (AMD EPYC).", "r²SCAN+rVV10 force constants by finite differences in our DFT code (2 atoms): 32 s on 8 vCPUs (AMD EPYC).", "single points of a molecule or a capped cluster in HSE06-D3(BJ), ωB97M-V, r²SCAN+rVV10, in a triple-zeta basis, in our DFT code, 5 runs (2 to 18 atoms): 7 to 28 s each on 8 vCPUs (AMD EPYC).", "CCSD(T) of a molecule or a capped cluster in a triple-zeta basis, with MP2 in a quadruple-zeta one, in our DFT code, 4 runs (16 to 18 atoms): 97 to 174 s each on 16 vCPUs (AMD EPYC).", "CCSD(T) of a molecule or a capped cluster in a triple-zeta basis, with MP2 in a quadruple-zeta one, in our DFT code (2 atoms): 7 s on 8 vCPUs (AMD EPYC)."]}